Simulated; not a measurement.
{"film": "amorphous In–Ga–Zn oxide (In:Ga:Zn = 3:2:1)", "defect": "an oxygen vacancy", "method": "Plane-wave PAW DFT in VASP 6.6.1, with the potentials In_d, Ga_d_GW, Zn, O and H, at 450 eV, in a periodic amorphous cell of about 72 metal atoms, made self-consistent at the one k-point (¼, ¼, ¼). Each run begins with a rough one in PBEsol, which in a charged cell gives a BRMIX warning, as it starts from neutral atoms. Every run is a single point at a structure that r²SCAN relaxed in our DFT code, in a cell that a learned potential had quenched. A defect's structure is a minimum from a search about one site. It needn't be the lowest there, nor its charge the stable one. The cell has one defect for about 100 O, and a uniform background cancels any charge. Its O are matched to the perfect film's by the least movement, which also names any vacant site, and a distance from the defect is from the nearest of that site and its H. The O K edge is the absorption of X-rays by one O's 1s electron, in the dipole approximation, as the mean of three polarisations. The cell is made self-consistent, without spin, with a whole 1s electron or half of one taken from that O and from the cell, in the meta-GGA r²SCAN or LAK. With that density held, the empty levels are found at four special k-points. A line's energy is its level, plus the cost in total energy of the whole hole in the same functional, plus one constant for each method, which puts crystalline ZnO's highest peak at 537.6 eV, the median of seven published spectra, which span 1.1 eV. Lines are Gaussians, 1 eV wide at half height, and there are no vibrations or excitations of a second electron. Everything is for 528 to 548 eV. The edge is where the cross-section first reaches 0.25 Mb, the mean energy is weighted by it, and a peak is a maximum that stands out by 3% of the highest. An initial-state shift is the depth of r²SCAN's 1s level with no hole, less the mean in the perfect cell. For that, the levels of the half of the atoms that lie furthest from the defect are aligned with the perfect cell's. The O is the hydroxyl's, or at a vacancy the one within 4 Å whose level the vacancy changes most, up or down. It's compared with the O at the same site of the perfect film. A film's spectrum would be the mean over all its O. The initial-state shifts aren't corrected for the charged defect's periodic images or background. In, Ga and Zn count as bonded to O within 2.65, 2.35 and 2.5 Å, and to H within 2.45, 2.2 and 2.25, and H to O within 1.3.", "film's_making": "The film is modelled by 8 cubic, periodic and stoichiometric cells of 174 atoms, with no surface and no hydrogen of their own. A learned potential cooled each from a melt, at 10 K/ps from 1,900 to 700 K, at no pressure. r²SCAN relaxed the cells to zero pressure, though a cube keeps a shear stress of about 1 GPa, and aged them: it put a vacancy (neutral, and +2) or a proton at each O, or a hydride beside each metal atom, relaxed, undid that and relaxed again, and kept any form that was over 0.04 eV lower with no O–O or metal–metal bond. A wider search can still find lower ones. A sputtered or ALD film isn't made so, and its structure may differ.", "known_errors": "At three sites in r²SCAN with a whole hole, a 3×3×3 mesh in place of the four k-points changed the cross-section by 1% on average, and moved the edge and peaks by at most 0.1 eV, though a faint peak can come or go. No larger cell was tried, and no second code has repeated a spectrum.", "lab_check": "Six measured peaks of crystalline β-Ga₂O₃, In₂O₃ and Mg(OH)₂ were compared with our nearest ones. On the scale that we had fixed beforehand, from the highest peaks of ZnO and MgO, r²SCAN's with a whole hole were 1.0 eV off on average, or 30% of the peaks' spacing, which misses our bar of 15%. That matched different peaks of MgO, so after seeing the spectra we set the scale here on ZnO alone. On it the miss is 0.5 eV (15%) with a whole hole in either functional, which is no fresh test. Half a hole does as well on the oxides, but gives no separate first peak in the hydroxide. The heights weren't checked, and we found no measured spectrum of a film like these or of a defect.", "series": "O K edges: oxygen vacancies in amorphous In–Ga–Zn oxide (In:Ga:Zn = 3:2:1)", "cell": {"name": "cell 2, site 170", "atoms_with_no_defect": "In36 Ga24 Zn12 O102", "side_Å": 13.08, "film's_density_g/cm³": 6.15}, "charge": "+2", "metals_about_the_vacant_site_in_the_perfect_film": "In2Ga", "atoms_within_4_Å_of_the_defect_or_described_below,_by_their_numbers_in_this_cell,_xyz_in_Å": "the vacant site: 0.00 0.00 0.00; O 97: -0.38 1.72 0.35; In 28: 1.64 1.02 0.68; O 81: -1.95 -1.31 0.54; In 25: -2.01 0.66 1.23; Ga 54: 0.18 -1.67 -1.98; O 160: 1.59 -0.53 -2.11; O 146: 0.21 -2.84 -0.55; O 130: 2.84 -0.79 0.17; Ga 51: -0.88 -2.73 0.95; O 76: -2.92 0.89 -0.90; O 164: -0.86 0.27 3.06; O 77: 1.96 -0.04 2.55; O 85: -1.47 -1.24 -2.60; Ga 39: -1.88 2.37 -1.45; O 105: -0.41 2.20 -2.56; Ga 49: 0.53 -1.00 3.27; O 144: 0.26 -2.63 2.45; In 11: -3.17 -1.30 -1.40; O 80: 3.13 1.93 -0.57; In 34: 1.04 0.95 -3.46; O 168: 1.74 3.05 1.41; Ga 45: 3.28 -1.29 -1.57", "O": "atom 160", "is": "the most changed O within 4 Å", "neighbours_(and_how_many_O_each_metal_has)": "Ga at 1.82 Å (4 O), Ga at 1.93 Å (4 O), In at 2.08 Å (5 O)", "from_the_defect_Å": 2.7, "in_the_perfect_film": "Ga at 1.86 Å (4 O), Ga at 1.88 Å (4 O), In at 2.07 Å (5 O)", "moved_from_there_Å": 0.21, "initial-state_shift_in_r²SCAN_eV": 0.56, "of_which_the_change_from_the_perfect_film_eV": 0.35, "absorption_in_the_perfect_film": {"cross-section_in_Mb_at_every_0.5_eV_from_528_eV": {"r²SCAN, whole hole": "0.00 0.00 0.00 0.00 0.00 0.00 0.01 0.05 0.11 0.18 0.33 0.64 0.93 1.12 1.12 1.02 0.91 0.84 0.86 0.86 0.75 0.75 0.85 0.83 0.74 0.65 0.51 0.35 0.25 0.24 0.26 0.26 0.25 0.27 0.30 0.34 0.36 0.37 0.35 0.34 0.38", "r²SCAN, half a hole": "0.00 0.00 0.00 0.00 0.00 0.01 0.03 0.07 0.11 0.19 0.33 0.51 0.70 0.82 0.91 0.95 0.96 1.04 1.17 1.12 0.95 0.99 1.07 1.04 1.01 0.94 0.71 0.47 0.37 0.37 0.34 0.31 0.31 0.34 0.38 0.40 0.41 0.39 0.37 0.41 0.44", "LAK, whole hole": "0.00 0.00 0.00 0.00 0.00 0.00 0.02 0.05 0.12 0.19 0.37 0.69 0.94 1.06 1.05 1.01 0.91 0.85 0.86 0.80 0.70 0.72 0.80 0.78 0.71 0.61 0.48 0.33 0.24 0.23 0.26 0.27 0.26 0.27 0.30 0.33 0.35 0.37 0.34 0.34 0.38"}, "peaks_in_eV_(and_Mb)": {"r²SCAN, whole hole": "534.7 (1.14), 537.2 (0.88), 539.1 (0.86)", "r²SCAN, half a hole": "537.1 (1.18), 539.0 (1.07), 545.9 (0.41)", "LAK, whole hole": "534.6 (1.06), 539.2 (0.81)"}, "edge_eV": {"r²SCAN, whole hole": 532.8, "r²SCAN, half a hole": 532.74, "LAK, whole hole": 532.74}, "mean_energy_eV": {"r²SCAN, whole hole": 538.61, "r²SCAN, half a hole": 539.03, "LAK, whole hole": 538.58}}, "absorption_with_the_defect": {"cross-section_in_Mb_at_every_0.5_eV_from_528_eV": {"r²SCAN, whole hole": "0.00 0.00 0.00 0.00 0.00 0.00 0.01 0.04 0.11 0.22 0.40 0.76 1.18 1.27 1.09 0.90 0.90 1.00 0.95 0.76 0.63 0.58 0.56 0.54 0.53 0.53 0.45 0.37 0.34 0.32 0.33 0.36 0.34 0.31 0.33 0.35 0.37 0.37 0.37 0.36 0.37", "r²SCAN, half a hole": "0.00 0.00 0.00 0.00 0.00 0.01 0.02 0.06 0.12 0.22 0.37 0.59 0.84 1.02 1.07 1.05 1.04 1.17 1.25 1.07 0.88 0.79 0.77 0.76 0.76 0.70 0.57 0.46 0.41 0.42 0.44 0.42 0.38 0.38 0.40 0.42 0.41 0.41 0.39 0.40 0.40", "LAK, whole hole": "0.00 0.00 0.00 0.00 0.00 0.00 0.02 0.06 0.12 0.24 0.46 0.84 1.20 1.19 0.98 0.87 0.91 0.97 0.91 0.73 0.59 0.54 0.51 0.52 0.52 0.51 0.42 0.35 0.32 0.30 0.33 0.36 0.34 0.31 0.32 0.35 0.37 0.38 0.37 0.36 0.36"}, "peaks_in_eV_(and_Mb)": {"r²SCAN, whole hole": "534.4 (1.28), 536.6 (1.01), 543.6 (0.36)", "r²SCAN, half a hole": "535.0 (1.07), 536.9 (1.25)", "LAK, whole hole": "534.2 (1.24), 536.5 (0.97), 543.5 (0.36)"}, "edge_eV": {"r²SCAN, whole hole": 532.61, "r²SCAN, half a hole": 532.63, "LAK, whole hole": 532.52}, "mean_energy_eV": {"r²SCAN, whole hole": 538.56, "r²SCAN, half a hole": 538.89, "LAK, whole hole": 538.52}}, "change_from_the_perfect_film_eV": {"edge": {"r²SCAN, whole hole": -0.19, "r²SCAN, half a hole": -0.11, "LAK, whole hole": -0.22}, "mean energy": {"r²SCAN, whole hole": -0.05, "r²SCAN, half a hole": -0.13, "LAK, whole hole": -0.06}}, "run_times": ["r²SCAN ground state, with core levels and field gradients, in VASP, 2 runs (173 to 174 atoms): 671 to 974 s each on 16 vCPUs (AMD EPYC, Intel Xeon).", "r²SCAN single point with a core hole, and its absorption at that density, in VASP, 2 runs (173 to 174 atoms): 2,341 to 3,221 s each on 16 vCPUs (AMD EPYC, Intel Xeon).", "r²SCAN single point with half a core hole, and its absorption at that density, in VASP, 2 runs (173 to 174 atoms): 2,379 to 2,968 s each on 16 vCPUs (AMD EPYC, Intel Xeon).", "LAK single point with a core hole, and its absorption at that density, in VASP, 2 runs (173 to 174 atoms): 2,133 to 2,739 s each on 16 vCPUs (AMD EPYC).", "LAK ground state, with core levels and field gradients, in VASP, 2 runs (173 to 174 atoms): 831 to 835 s each on 16 vCPUs (AMD EPYC)."]}